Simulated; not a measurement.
{"formula": "Mg2ZnN2", "space_group": "C2/m", "property": "lattice thermal conductivity", "of": {"temperature_K": 300}, "method": {"name": "the phonons' Boltzmann equation with three-phonon, four-phonon and isotope scattering, and wave-like tunnelling between branches, on forces from r²SCAN", "program": "The DFT code, phono3py 4.13 and FourPhonon 1.3, with our own scripts for the force constants", "known_error": "In our test of r²SCAN near 300 K on 44 crystals that are bonded in three dimensions, it lay typically 13% above single crystals' measured values and 50% above polycrystals', and one in ten was off by a factor of 2."}, "notes": ["Mg and Zn are ordered here on sites with like surroundings, over which a real sample may mix them at random. The conductivity is the ordered model's. Scattering by disorder is left out, so the disordered alloy's may be several times lower, above all where it mixes unlike masses.", "The conductivity is a mean over directions, for the perfect lattice as it is at 0 K, whether or not that survives to this temperature.", "The force constants were fitted to the forces in 142 randomly displaced supercells, with Born charges found by perturbation theory with r²SCAN.", "The strongest bonds set the cubic forces' share, which says little of a loosely held atom.", "The carriers' medians are weighted by the heat that each mode carries, and that of the free path needn't be the product of the other two. These medians follow whichever modes still carry the heat, so more scattering can raise them.", "Branches are counted from the lowest at each wavevector.", "The phonons' mesh has 910 wavevectors, and a listed mode's share of the heat is that of all its equivalent wavevectors together. The modes nearest Γ also stand for the longer waves that the mesh misses, so their shares, and those of the lowest frequencies, depend on the mesh.", "Tunnelling between branches is in the conductivity, and is left out of the shares of the heat and of the medians.", "An element's sites are numbered in the order in which the structure lists them.", "Wavevectors q are in the reciprocal axes of the conventional cell."], "caution": "The crystal's structure or ground state is in some doubt; see the notes after the results.", "values": {"conductivity_W_per_m_K": 8.7, "conductivity_by_axis_W_per_m_K": {"a": 8.9, "b": 8.6, "c": 8.9}, "principal_conductivities_W_per_m_K": [8.6, 8.6, 9.0], "isotopically_pure_conductivity_W_per_m_K": 8.9, "conductivity_in_100_nm_grains_W_per_m_K": 4.7, "conductivity_by_axis_within_one_100_nm_grain_W_per_m_K": {"a": 4.1, "b": 5.4, "c": 4.2}, "frequency_below_which_heat_is_carried_in_100_nm_grains_cm-1": {"50%": 93, "90%": 376}, "percent_of_heat_by_the_lowest_three_branches_in_100_nm_grains": 58, "lattice_thermal_diffusivity_mm2_per_s": 3.6, "isochoric_heat_capacity_MJ_per_m3_K": 2.39, "heat_carriers": {"median_free_path_nm": 87, "median_speed_km_per_s": 3.8, "median_lifetime_ps": 19, "percent_of_heat_capacity_that_carries_half_the_heat": 0.35}, "frequency_below_which_heat_is_carried_cm-1": {"50%": 60, "90%": 278}, "percent_of_heat_by_frequency_cm-1": {"0 to 50": 42, "50 to 100": 32, "100 to 150": 6, "150 to 200": 4, "200 to 250": 4, "250 to 300": 3, "300 to 350": 2, "350 to 400": 3, "over 400": 4}, "percent_of_heat_by_branch": {"1": 36, "2": 25, "3": 16, "4": 1, "5": 2, "6": 2, "7 to 30": 18}, "modes_that_carry_the_most_heat": [{"branch": 1, "at": "q = (1/5, 0, −1/7)", "equivalent_wavevectors": 2, "frequency_cm-1": 29, "speed_km_per_s": 4.1, "lifetime_ps": 260, "percent_of_heat": 6.5}, {"branch": 1, "at": "q = (1/5, 0, 0)", "equivalent_wavevectors": 2, "frequency_cm-1": 28, "speed_km_per_s": 4.0, "lifetime_ps": 190, "percent_of_heat": 4.6}, {"branch": 2, "at": "q = (0, 1/13, 0)", "equivalent_wavevectors": 2, "frequency_cm-1": 28, "speed_km_per_s": 4.1, "lifetime_ps": 150, "percent_of_heat": 3.7}, {"branch": 1, "at": "q = (0, 0, 1/7)", "equivalent_wavevectors": 2, "frequency_cm-1": 24, "speed_km_per_s": 3.2, "lifetime_ps": 220, "percent_of_heat": 3.4}, {"branch": 2, "at": "q = (1/5, 0, −1/7)", "equivalent_wavevectors": 2, "frequency_cm-1": 30, "speed_km_per_s": 5.2, "lifetime_ps": 73, "percent_of_heat": 2.9}, {"branch": 1, "at": "q = (0, 1/13, 0)", "equivalent_wavevectors": 2, "frequency_cm-1": 21, "speed_km_per_s": 3.4, "lifetime_ps": 150, "percent_of_heat": 2.5}, {"branch": 3, "at": "q = (0, 1/13, 1/7)", "equivalent_wavevectors": 4, "frequency_cm-1": 73, "speed_km_per_s": 7.0, "lifetime_ps": 19, "percent_of_heat": 2.4}, {"branch": 3, "at": "q = (1/5, 1/13, 0)", "equivalent_wavevectors": 4, "frequency_cm-1": 67, "speed_km_per_s": 6.1, "lifetime_ps": 24, "percent_of_heat": 2.3}], "heat_capacity_weighted_anharmonic_linewidth_percent_of_frequency": 2.4, "cubic_forces_at_classical_thermal_displacements_percent_of_harmonic": 17, "four_phonon_percent_of_heat_carrying_phonons_scattering": 9, "tunnelling_percent_of_conductivity": 4}, "structure": {"cell": {"a": 11.135, "b": 3.872, "c": 7.379, "beta": 123.53}, "sites": [["Mg", "4i", 0.0535, 0, 0.2299], ["Mg", "4i", 0.3368, 0, 0.999], ["Zn", "4i", 0.3595, 0, 0.3826], ["N", "4i", 0.18, 0, 0.0995], ["N", "4i", 0.476, 0, 0.6911]], "relaxed_in": "r²SCAN", "starting_structure": "a calculated one from the Alexandria database"}, "ground_state": {"method": "r²SCAN", "program": "dft", "energy_above_hull_meV_per_atom": 67, "magnetic_order": "none"}, "notes_on_the_results": {"notes": ["The direction of the lowest principal value lies along b.", "The conductivity would be 10% higher without four-phonon scattering, and unchanged in the relaxation-time approximation.", "Our own correction for the longest sound waves, which phono3py's mesh samples poorly, gives 17% of the conductivity.", "The grains' walls are taken to scatter every phonon. The conductivity in grains includes 0.38 W/(m K) of tunnelling, which was calculated again with the walls' scattering added to the modes' widths. The values by axis within one grain include tunnelling.", "Tunnelling isn't calculated again for the mean values without four-phonon scattering and with one isotope of each element, but is held at 0.38 W/(m K).", "By the fitted force constants, the lowest optical mode at Γ is 107 cm⁻¹, moving the atoms mostly along b, with 95% of its kinetic energy on Zn; and the lowest mode of the waves that double the cell, at q = (0, 0, 1/2), is 75 cm⁻¹, moving the atoms mostly along b, with 57% of its kinetic energy on Mg (30% on Mg2 and 27% on Mg1), 33% on N (17% on N1 and 15% on N2) and 10% on Zn. A mode can be low because its atoms are heavy, so these shares needn't show which atom is held most loosely.", "A separate calculation of its harmonic spectrum, by frozen waves, found no imaginary mode at its own wavevectors.", "The remaining notes are on the crystal's structure and ground state.", "The crystal lies 67 meV per atom above another structure of this formula, one from our own calculations in space group I4/mmm.", "At its size, the gap in r²SCAN is typically 20 to 40% too narrow, by our tests, and can be under half the real one."]}, "run_times": {"this_property": ["Drawing of randomly displaced supercells: 2 s on 4 vCPUs (AMD EPYC).", "r²SCAN single point, 72 runs: from 7 s (50 atoms, 9 k-points) to 23 s (50 atoms, 32 k-points) on 16 vCPUs (AMD EPYC), summing to 12 min.", "r²SCAN single point, 74 runs: from 13 s (30 atoms, 12 k-points) to 29 s (50 atoms, 2×2×2 k-mesh) on 4 vCPUs (AMD EPYC), summing to 26 min.", "r²SCAN DFPT permittivity and Born charges with their ground state (10 atoms, 192 k-points, 720-point k-mesh for the density and further k-points of its own for the field's response): 63 s on 16 vCPUs (AMD EPYC).", "phono3py and FourPhonon, phonon Boltzmann transport with three-phonon scattering and randomly sampled four-phonon processes, after a fit of force constants to given forces (10 atoms, 910 three-phonon q-points): 5.1 min on 16 vCPUs (AMD EPYC).", "Together these used 6.5 vCPU-hours."]}}